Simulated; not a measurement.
{"formula": "Rh2CuAl3", "space_group": "P4/mmm", "property": "optical response and colour of a metal", "method": {"name": "r²SCAN", "program": "dft", "known_error": "In our tests on 21 metals, its reflectance near 633 nm missed the measured one by 4 percentage points in the median, but by 19 to 28 in copper, TiN and AuAl₂, and in an earlier test by 38 in VN."}, "notes": ["The spectrum is that of independent particles, without local fields or spin–orbit coupling. The free electrons' damping isn't calculated, but taken as 0.1 eV. The transitions between bands are smeared by 0.1 eV, and their lifetimes, which would smooth peaks and dips, are left out.", "A reflectance is a flat surface's at normal incidence, and the colour is that of its mirror reflection in daylight. They and ε are means over polarisations. The film is free-standing and has that mean ε, and the sunlight is AM1.5G. The sphere is far smaller than the wavelength, and a value for a range is a mean over photon energy.", "The lowest plasmon is taken as the first energy at which ε₁ rises through zero with an ε₂ under 2, or under 5 if that zero is sharp. The strongest peak of energy loss can lie far higher. Over 8 eV ε₁ often grazes zero, so the plasmon can be many eV wide, and another zero could have counted. Its energy hasn't been tested against measurement."], "structure": {"cell": {"a": 2.958, "c": 8.994}, "sites": [["Rh", "2g", 0, 0, 0.3311], ["Cu", "1a", 0, 0, 0], ["Al", "1d", 0.5, 0.5, 0.5], ["Al", "2h", 0.5, 0.5, 0.1651]], "relaxed_in": "r²SCAN", "starting_structure": "a calculated one from the Alexandria database"}, "values": {"unscreened_plasma_energy_of_free_electrons_eV": 4.9, "least_unscreened_plasma_energy_over_polarisations_eV": 4.74, "polarisation_of_plasmon_and_onset": "none, as they are those of the mean ε", "lowest_plasmon_eV": 19.64, "interband_onset_eV": null, "reflectance_percent": {"450 nm": 45, "550 nm": 59, "633 nm": 66, "650 nm": 67}, "permittivity_at_633_nm": {"ε1": -11, "ε2": 18}, "interband_ε2": {"0.5 eV": 34, "0.75 eV": 34, "1 eV": 30, "1.25 eV": 33, "1.5 eV": 40, "2 eV": 17, "3 eV": 9.9, "5 eV": 6.7}, "plasmonic_quality_−ε1/ε2_at_633_nm": 0.62, "colour_CIELAB": {"L*": 81, "a*": 1, "b*": 13, "C*": 13}, "sunlight_absorbed_by_an_opaque_piece_percent": 39, "daylight_through_a_10_nm_film_percent": 31, "width_of_hyperbolic_range_eV": 0.0, "absorption_of_a_small_sphere_in_water_um2_per_um3": {"400 to 700 nm": 21, "700 to 1350 nm": 4.0}, "mean_interband_ε2_from_800_to_2500_nm": 34}, "ground_state": {"method": "r²SCAN", "program": "dft", "energy_above_hull_meV_per_atom": 32, "magnetic_order": "none"}, "notes_on_the_results": {"notes": ["The free electrons' plasma energy is 4.90 eV (4.7 across c and 5.2 along c). The mean ε₁ first rises through zero at 1.05 eV, but with an ε₂ of 32 that is too damped to count as a plasmon. The lowest zero that is sharp, or has little loss, is the plasmon at 19.64 eV.", "Up to 8 eV, the mean ε₂ of the transitions between bands has local peaks of 39 at 1.5 eV and 8.3 at 6.3 eV. It is already over 1 at 0.3 eV, the lowest energy that is looked at, so no onset is given. A clear window, in which it stays under 1 just above the plasmon, is looked for only where the plasmon lies under 5 eV.", "At 633 nm, by axis, ε is −8.2 + 17i across c and −17 + 19i along c. Depending on the polarisation, it reflects 62% across c and 73% along c, a contrast of 10 points by the unrounded values.", "The absorption of a small sphere of it in water has no strong, clear peak between 0.5 and 5 eV, but rises to 59 μm² per μm³ by 5 eV. The sphere's plasmon needs ε₁ near −3.5 and a small ε₂.", "From 4.13 eV to 5.46 eV, ε₁ is negative for one polarisation and positive for another, and that is the widest of several such stretches. But to count as hyperbolic it has to be larger in size than ε₂ in both, and no such range is 0.05 eV wide. Within that stretch it comes nearest at 5.00 eV, where ε is 1.3 + 6.8i across c and −1.2 + 6.7i along c."]}, "run_times": {"this_property": ["r²SCAN single point with independent-particle optics (6 atoms, 726 k-points, 363-point k-mesh for the optics, 68 bands, k·p interpolation between the k-points): 41 s on 4 vCPUs (AMD EPYC)."]}}